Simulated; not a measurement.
{"formula": "Cu4CdZnSn2S8", "space_group": "P-42m", "property": "point defect", "of": {"defect": "S vacancy", "site": ["S", "4n", 0.2569, 0.2569, 0.142]}, "method": {"name": "r²SCAN supercell at one k-point, searched from several starting structures in PBEsol, corrected for its size, and set against HSE06's band edges", "program": "VASP 6.6.1, with our DFT code for the band edges and the permittivity, and pydefect 0.10.1 for the correction", "known_error": "Seven anion vacancies' levels were 0.6 eV from measured ones on average; formation energies were 0.5 eV off for Schottky and Frenkel pairs, nearly all in halides, and a like calculation of neutral oxygen vacancies was 0.8 eV off."}, "notes": ["The remaining notes are on the crystal's structure and ground state.", "r²SCAN puts Cu's and Ag's filled d levels too high, so such a compound's gap is typically 0.6 to 1.1 eV too narrow, and can close."], "caution": "Some of these results are doubtful; see the notes after them.", "values": {"host_band_gap_eV": 1.14, "stable_charges": [0], "further_charges_may_be_stable": true, "transition_levels": [], "formation_energy_with_fermi_level_at_valence_band_top_eV": {"0": 0.84}, "formation_energy_with_fermi_level_in_mid_gap_eV": 0.84, "growth_for_these_energies": {"favours_the_defect": "most", "chemical_potentials_from_elements_at_0_K_eV": {"S": -0.84}, "in_equilibrium_with": ["the phases into which the crystal would decompose, in its place", "elemental Cu", "solid SnS from the Materials Project", "solid Cu₃SnS₄ from Alexandria"]}, "opposite_growth": {"chemical_potentials_from_elements_at_0_K_eV": {"S": -0.54}, "in_equilibrium_with": ["the phases into which the crystal would decompose, in its place", "solid CdS from the Materials Project", "solid SnS from the Materials Project", "solid Cu₃SnS₄ from Alexandria", "solid Cu₂CdSn₃S₈ from the Materials Project"], "adds_to_formation_energy_eV": 0.29}}, "structure": {"cell": {"a": 5.488, "c": 10.894}, "sites": [["Cu", "4m", 0, 0.5, 0.256], ["Cd", "1a", 0, 0, 0], ["Zn", "1b", 0.5, 0.5, 0.5], ["Sn", "1c", 0, 0, 0.5], ["Sn", "1d", 0.5, 0.5, 0], ["S", "4n", 0.2569, 0.2569, 0.142], ["S", "4n", 0.2558, 0.2558, 0.6303]], "relaxed_in": "r²SCAN", "starting_structure": "a calculated one from the Materials Project"}, "ground_state": {"method": "r²SCAN", "program": "our DFT code", "energy_above_hull_meV_per_atom": 10, "magnetic_order": "none"}, "notes_on_the_results": {"notes": ["Charges from +2 to 0 were calculated, in a supercell of 64 atoms whose images lie 11.0 Å apart. There, at one mean-value k-point, away from Γ, VASP relaxed seven defect structures with PBEsol, and then, with r²SCAN, the best at each charge that the defect held. A relaxation stops, often at its first step in the second functional, once it is predicted to gain under 4 meV more in the first or 8 meV in the second, and that gain is counted. One that runs out of steps may have up to 50 meV left. The size correction (after Kumagai and Oba) uses a static permittivity of 11.0 to 11.5 by axis, from our DFT code's perturbation theory with r²SCAN. That functional gives this crystal a direct gap of only 0.31 eV, so the permittivity is a rough one, from a coarse k-mesh that avoids the points of high symmetry. Of two sites it is on the one that is lowest at a charge of +2, by 0.08 eV in PBEsol. Its other charges were started only there, and on another site its levels may differ.", "Aligned by the mean electrostatic potential, HSE06's valence-band top lies 0.68 eV below r²SCAN's, and its conduction-band bottom 0.12 eV above r²SCAN's, whose gap is 0.33 eV with the supercell's settings. These values leave out spin–orbit coupling, which narrows the ground state's gap by 0.02 eV. Unless it is said below, a deep level stays put while those edges move, so its depth changes by that edge's shift.", "The defect is neutral at every Fermi level, with no level in the gap.", "At a charge of 0, its 2 nearest Cu (at first 2.30 Å away) move about 0.55 Å outwards, its nearest Sn (at first 2.44 Å away) moves about 0.45 Å inwards, and its nearest Cd (at first 2.52 Å away) moves about 0.35 Å inwards.", "These energies put the crystal 10 meV per atom above its competing phases of other formulas, which is within the functional's error, so it is taken as level with them, which narrows the chemical potentials' range or fixes them.", "No run was made at a negative charge, since the search stops where PBEsol shows no level of the defect's own for more electrons, so such a state isn't ruled out."]}, "run_times": {"this_property": ["Our DFT code, r²SCAN single point (16 atoms, 36 k-points): 11 s on 4 vCPUs (Intel Xeon).", "Our DFT code, HSE06 single point with band energies (16 atoms, 75 k-points, bands at 4 k-points): 4.2 min on 16 vCPUs (Intel Xeon).", "Our DFT code, r²SCAN single point with band energies (16 atoms, 64 k-points, bands at 4 k-points): 12 s on 4 vCPUs (Intel Xeon).", "Our DFT code, r²SCAN DFPT permittivity and Born charges with their ground state (16 atoms, 32 k-points): 3.0 min on 16 vCPUs (Intel Xeon).", "Our DFT code, r²SCAN DFPT Γ-point phonons with their ground state (16 atoms, 32 k-points): 17 min on 16 vCPUs (Intel Xeon).", "pydefect, finite-size charge corrections, 4 runs: 1 to 2 s each on 4 vCPUs (AMD EPYC), summing to 7 s.", "Its runs, timed or not, include those on the perfect crystal, and any on an element, but not those behind its hull of competing phases."]}}